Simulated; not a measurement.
{"formula": "In3Ga3Sn", "space_group": "R-3", "property": "relaxed structure and formation energy", "method": {"name": "r²SCAN", "program": "dft", "known_error": "On alloys and other crystals with few anions or none in our tests, it missed measured formation enthalpies by 0.05 eV per atom and volumes by 1.5% on average. Its competing phases and elements may have used any of our builds. Put on one zero, their energies agreed within 0.13 meV per atom in nine of ten, but about one magnetic run in fifty ended in another state."}, "notes": ["DFT took every step of the relaxation. No distortion of lower symmetry was looked for, except any that an order of spins or orbitals brings, so the crystal may be unstable against one.", "The values with spin–orbit coupling rest on a further run, with no atom moved. All the others leave it out.", "The hull is built from a list of measured and predicted phases of these elements, in the same method. Most of those were relaxed by a learned potential and then loosely by DFT, which in a few left the potential's cell as it was.", "The states at the Fermi level are averaged over about 0.1 eV.", "The formation energy is relative to tetragonal In, α-Ga and grey Sn.", "Our list of phases has no other structure of this formula, so none was compared.", "r²SCAN puts grey tin, the reference for Sn, about 0.1 eV per atom too far below white tin, the metal (against the real difference in Mehl et al., arXiv:2010.07168). So a metal's formation energy can be about 0.1 eV too high for each Sn atom, as our fit to measured intermetallics also finds, with a wide scatter. That changes its energy above the hull only where elemental Sn is a competing phase."], "caution": "Some of these results are doubtful; see the notes after them.", "structure": {"cell": {"a": 8.206, "c": 17.119}, "sites": [["In", "18f", 0.1119, 0.2544, 0.4214], ["Ga", "18f", 0.1269, 0.28, 0.9465], ["Sn", "6c", 0, 0, 0.1794]], "relaxed_in": "r²SCAN", "before_relaxation": {"source": "a calculated one from the Alexandria database", "space_group": "R-3", "cell": {"a": 8.579, "c": 15.736}, "sites": [["In", "18f", 0.0332, 0.2406, 0.4165], ["Ga", "18f", 0.0493, 0.2299, 0.9208], ["Sn", "6c", 0, 0, 0.2407]]}}, "values": {"formation_energy_eV_per_atom": 0.108, "energy_above_hull_meV_per_atom": 108, "cohesive_energy_eV_per_atom": 2.6, "band_gap_eV": 0.0, "states_at_fermi_level_per_eV_per_atom": 0.36, "unenhanced_sommerfeld_coefficient_mJ_per_K2_per_mol_of_atoms": 0.85, "density_g_per_cm3": 6.71, "volume_Å3_per_atom": 23.77, "magnetic_order": "none", "formation_energy_with_spin_orbit_eV_per_atom": 0.109, "band_gap_with_spin_orbit_eV": 0.0, "states_at_fermi_level_with_spin_orbit_per_eV_per_atom": 0.37, "dimensions_of_bonding": 3, "is_polar": false, "nearest_neighbours_Å": {"Ga–Ga": 2.71, "In–Ga": 2.9, "Ga–Sn": 2.94}, "neighbours": {"In": "3 Ga (1 at 2.90, 1 at 2.92 and 1 at 3.29 Å), 5 In (2 at 3.14, 1 at 3.23 and 2 at 3.25 Å) and 1 Sn at 3.14 Å", "Ga": "2 Ga at 2.71 Å, 3 In (1 at 2.90, 1 at 2.92 and 1 at 3.29 Å) and 2 Sn at 2.94 and 3.24 Å", "Sn": "6 Ga (3 at 2.94 and 3 at 3.24 Å) and 3 In at 3.14 Å"}, "lowest_mixture_of_other_formulas": [{"formula": "Ga", "share_of_atoms": 0.429}, {"formula": "In", "share_of_atoms": 0.429}, {"formula": "Sn", "share_of_atoms": 0.143}], "energy_above_that_mixture_meV_per_atom": 108, "lower_form_from_a_second_start": {"space_group": "R-3", "cell": {"a": 8.712, "c": 16.343}, "sites": [["In", "18f", 0.1245, 0.2962, 0.4273], ["Ga", "18f", -0.0958, 0.1607, 0.9445], ["Sn", "6c", 0, 0, 0.1832]]}}, "notes_on_the_results": {"notes": ["In a separate calculation of its elastic constants at 0 K, a strain lowered the structure's energy, so it came out mechanically unstable. These values are for it undistorted.", "The crystal's relaxation moved far from the starting structure.", "Started from a learned potential's guess instead, DFT relaxes the crystal into another form, with space group R-3 and 25.58 Å³ per atom, which is 6 meV per atom lower, and which the energy above the hull doesn't count.", "Neighbours in that form: In has 4 Ga (2 at 2.85, 1 at 3.13 and 1 at 3.52 Å), 1 Sn at 2.95 Å and 3 In (1 at 3.15 and 2 at 3.27 Å). Ga has 2 Ga at 2.67 Å, 4 In (2 at 2.85, 1 at 3.13 and 1 at 3.52 Å) and 1 Sn at 2.86 Å [2 more Ga at 3.39 Å]. Sn has 3 Ga at 2.86 Å and 3 In at 2.95 Å.", "The other values and the later notes are of the crystal, and not of that form.", "No moments survive from a start with parallel spins."]}, "run_times": {"relaxation_and_ground_state": ["The learned potential PET-MAD, first guess at the structure, which DFT may not use (14 atoms): 15 s on 4 vCPUs (AMD EPYC).", "r²SCAN single point, 4 runs (14 atoms): from 7 s (98 k-points, light settings) to 9 s (3×3×3 k-mesh, spin-polarised) on 4 vCPUs (AMD EPYC), summing to 32 s.", "r²SCAN single point, 3 runs (14 atoms): from 7 s (98 k-points, spin-polarised, light settings) to 12 s (324 k-points) on 16 vCPUs (AMD EPYC), summing to 27 s.", "r²SCAN relaxation, 5 runs (14 atoms): from 8 s (50 k-points, 5 steps) to 49 s (162 k-points, 17 steps) on 16 vCPUs, summing to 2.0 min.", "r²SCAN single point with band energies (14 atoms, 162 k-points, bands at 112 k-points): 19 s on 16 vCPUs (AMD EPYC).", "r²SCAN single point with density of states (14 atoms, 4×4×4 k-mesh, 8×8×8 k-mesh for the density of states): 13 s on 16 vCPUs (AMD EPYC).", "r²SCAN+SOC single point with density of states (14 atoms, 4×4×4 k-mesh, 8×8×8 k-mesh for the density of states): 35 s on 16 vCPUs (AMD EPYC).", "Together these used 60 vCPU-minutes."]}}